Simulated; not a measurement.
{"material": "amorphous Al₀.₈Dy₀.₂O₁.₅ on GaN", "family": "amorphous insulators on GaN and silicon carbide", "design": {"channel": "GaN", "host": "Al", "guest": "Dy", "share": 0.2, "nitrogen": 0}, "what": "one periodic stack of amorphous Al₀.₈Dy₀.₂O₁.₅ and GaN(0001), with two interfaces", "formula": "Al40Dy10Ga120H18N120O84", "method": "Quenched from the melt with the learned potential PET-MAD, and partly relaxed in r²SCAN (our DFT code) with the channel's inner planes held. The barriers use this stack's line-up, HSE06 edges for the channel, and dielectric-dependent PBE0 edges for the vibrating glass. The channel is two mirrored halves, whose backs are capped with hydrogen and face each other across a gap.", "check_against_measurements": {"summary": "Barriers for holes were compared with 18 photoemission values from three groups, mostly of simple oxides on GaN. A change of insulator within one group's values was 0.63 eV off, against 1.03 eV for predicting no change, but among the metal oxides alone it was hardly better than predicting no change. Barriers for electrons failed the same check (1.6 eV off, no better than no change), and oxynitrides, the interface's own dipole and the other properties are unchecked.", "properties": {"barrier for holes": {"bar": "missed, with an error in a change of 0.63 eV, where 0.5 was allowed and predicting no change gives 1.03", "least_change_taken_as_resolved": "0.65 eV"}}, "failed": {"barrier for electrons": "an error in a change of 1.63 eV, against a bar of 0.50 and 1.60 for predicting no change"}}, "known_limit": "Against 12 measured cases on GaN and SiC, ten of this method's conduction edges were within about 0.8 eV, as often high as low. MgO's was about 3 eV too low, and that of an oxide of Al and Ti 1.5 eV too high. So a change in the barrier for electrons between insulators was no better than predicting none. Where our DFT code holds a lanthanide's 4f shell in the core, it uses pslibrary's PAW files with an added f projector. That projector was set by agreement with VASP, so a repeat in VASP isn't wholly independent.", "caveats": ["The learned potential treated Dy as Y. DFT has Dy with its 4f shell in the core, so the edges leave out any 4f levels.", "By our own rule, a cell is partly crystallised if its cations' strongest Bragg peak is over half a perfect crystal's. Glassy ones have 0.15 to 0.4 of it, and some lie between.", "The hybrid's gaps of these glasses can miss those of real films by about 2 eV either way. Silica's is 9.9 eV against a measured 8.9 (Afanas'ev and Stesmans, 2000), and MgO's barriers on GaN are 2.3 eV for holes and 0.1 for electrons, against a measured 1.2 and 2.8 (Supardan and colleagues, 2019)."], "against_photoemission": "This very pair wasn't compared. In the check's Al₂O₃ on GaN, the insulator's conduction edge over the channel's valence edge is 0.13 eV above the median of 3 series of measurements (whose values span 0.8 eV), and the barrier for holes is within 0.1 eV of the median of 2 series of measurements (whose values span 0.8 eV). This design may miss by another amount.", "quench_ps": 13.8, "partly_crystallised": false, "strongest_bragg_peak_of_the_cations": 0.201, "barriers_ev": {"electrons": 2.244, "holes": 1.423}, "r2scan_gap_at_one_k_point_ev": 2.119, "largest_force_left_ev_angstrom": 0.108, "structure_from_learned_potential": {"lattice_angstrom": [[9.567, 5.524, 0.0], [-9.567, 5.524, 0.0], [0.0, 0.0, 46.976]], "sites_fractional": [["Ga", 0.004, 0.5032, 0.5971], ["Ga", 0.1677, 0.8317, 0.5974], ["Ga", 0.003, 0.9993, 0.5962], ["Ga", 0.1707, 0.3329, 0.5972], ["Ga", 0.3346, 0.6666, 0.5979], ["Ga", 0.3267, 0.1577, 0.5987], ["Ga", 0.5002, 0.4983, 0.5956], ["Ga", 0.6727, 0.8331, 0.5965], ["Ga", 0.5011, 0.0063, 0.5964], ["Ga", 0.6739, 0.3332, 0.5981], ["Ga", 0.8336, 0.6637, 0.5989], ["Ga", 0.829, 0.1578, 0.5962], ["N", 0.1696, 0.6671, 0.583], ["N", 0.3313, 0.9977, 0.5831], ["N", 0.1687, 0.1662, 0.5829], ["N", 0.3343, 0.5007, 0.583], ["N", 0.5037, 0.8359, 0.5853], ["N", 0.4995, 0.3268, 0.5857], ["N", 0.6695, 0.6646, 0.5831], ["N", 0.8364, 0.9984, 0.5823], ["N", 0.6713, 0.1691, 0.5824], ["N", 0.8363, 0.5013, 0.5838], ["N", 0.9989, 0.8294, 0.5845], ["N", 0.9989, 0.3302, 0.5854], ["Ga", 0.1672, 0.6669, 0.5419], ["Ga", 0.3327, 0.9999, 0.5419], ["Ga", 0.1674, 0.1668, 0.5418], ["Ga", 0.3332, 0.5003, 0.5418], ["Ga", 0.5003, 0.8335, 0.5426], ["Ga", 0.4997, 0.3315, 0.5428], ["Ga", 0.6677, 0.6666, 0.5418], ["Ga", 0.8338, 0.9999, 0.5413], ["Ga", 0.6675, 0.1674, 0.5415], ["Ga", 0.8336, 0.5005, 0.5423], ["Ga", 0.9995, 0.8322, 0.5424], ["Ga", 0.9999, 0.333, 0.5426], ["N", 0.0, 0.5, 0.5284], ["N", 0.1667, 0.8333, 0.5284], ["N", 0.0, 0.0, 0.5284], ["N", 0.1667, 0.3333, 0.5284], ["N", 0.3333, 0.6667, 0.5284], ["N", 0.3333, 0.1667, 0.5284], ["N", 0.5, 0.5, 0.5284], ["N", 0.6667, 0.8333, 0.5284], ["N", 0.5, 0.0, 0.5284], ["N", 0.6667, 0.3333, 0.5284], ["N", 0.8333, 0.6667, 0.5284], ["N", 0.8333, 0.1667, 0.5284], ["Ga", 0.0, 0.5, 0.4867], ["Ga", 0.1667, 0.8333, 0.4867], ["Ga", 0.0, 0.0, 0.4867], ["Ga", 0.1667, 0.3333, 0.4867], ["Ga", 0.3333, 0.6667, 0.4867], ["Ga", 0.3333, 0.1667, 0.4867], ["Ga", 0.5, 0.5, 0.4867], ["Ga", 0.6667, 0.8333, 0.4867], ["Ga", 0.5, 0.0, 0.4867], ["Ga", 0.6667, 0.3333, 0.4867], ["Ga", 0.8333, 0.6667, 0.4867], ["Ga", 0.8333, 0.1667, 0.4867], ["N", 0.1667, 0.6667, 0.4731], ["N", 0.3333, 1.0, 0.4731], ["N", 0.1667, 0.1667, 0.4731], ["N", 0.3333, 0.5, 0.4731], ["N", 0.5, 0.8333, 0.4731], ["N", 0.5, 0.3333, 0.4731], ["N", 0.6667, 0.6667, 0.4731], ["N", 0.8333, 1.0, 0.4731], ["N", 0.6667, 0.1667, 0.4731], ["N", 0.8333, 0.5, 0.4731], ["N", 0.0, 0.8333, 0.4731], ["N", 1.0, 0.3333, 0.4731], ["Ga", 0.1667, 0.6667, 0.4314], ["Ga", 0.3333, 1.0, 0.4314], ["Ga", 0.1667, 0.1667, 0.4314], ["Ga", 0.3333, 0.5, 0.4314], ["Ga", 0.5, 0.8333, 0.4314], ["Ga", 0.5, 0.3333, 0.4314], ["Ga", 0.6667, 0.6667, 0.4314], ["Ga", 0.8333, 1.0, 0.4314], ["Ga", 0.6667, 0.1667, 0.4314], ["Ga", 0.8333, 0.5, 0.4314], ["Ga", 0.0, 0.8333, 0.4314], ["Ga", 1.0, 0.3333, 0.4314], ["N", 0.0, 0.5, 0.4178], ["N", 0.1667, 0.8333, 0.4178], ["N", 0.0, 0.0, 0.4178], ["N", 0.1667, 0.3333, 0.4178], ["N", 0.3333, 0.6667, 0.4178], ["N", 0.3333, 0.1667, 0.4178], ["N", 0.5, 0.5, 0.4178], ["N", 0.6667, 0.8333, 0.4178], ["N", 0.5, 0.0, 0.4178], ["N", 0.6667, 0.3333, 0.4178], ["N", 0.8333, 0.6667, 0.4178], ["N", 0.8333, 0.1667, 0.4178], ["Ga", 0.0, 0.5, 0.3761], ["Ga", 0.1667, 0.8333, 0.3761], ["Ga", 0.0, 0.0, 0.3761], ["Ga", 0.1667, 0.3333, 0.3761], ["Ga", 0.3333, 0.6667, 0.3761], ["Ga", 0.3333, 0.1667, 0.3761], ["Ga", 0.5, 0.5, 0.3761], ["Ga", 0.6667, 0.8333, 0.3761], ["Ga", 0.5, 0.0, 0.3761], ["Ga", 0.6667, 0.3333, 0.3761], ["Ga", 0.8333, 0.6667, 0.3761], ["Ga", 0.8333, 0.1667, 0.3761], ["N", 0.1667, 0.6667, 0.3625], ["N", 0.3333, 1.0, 0.3625], ["N", 0.1667, 0.1667, 0.3625], ["N", 0.3333, 0.5, 0.3625], ["N", 0.5, 0.8333, 0.3625], ["N", 0.5, 0.3333, 0.3625], ["N", 0.6667, 0.6667, 0.3625], ["N", 0.8333, 1.0, 0.3625], ["N", 0.6667, 0.1667, 0.3625], ["N", 0.8333, 0.5, 0.3625], ["N", 0.0, 0.8333, 0.3625], ["N", 1.0, 0.3333, 0.3625], ["H", 0.3333, 1.0, 0.3408], ["H", 0.1667, 0.1667, 0.3408], ["H", 0.3333, 0.5, 0.3408], ["H", 0.5, 0.8333, 0.3408], ["H", 0.6667, 0.6667, 0.3408], ["H", 0.6667, 0.1667, 0.3408], ["H", 0.8333, 0.5, 0.3408], ["H", 0.0, 0.8333, 0.3408], ["H", 1.0, 0.3333, 0.3408], ["Ga", 0.0027, 0.5025, 0.9987], ["Ga", 0.168, 0.8389, 0.9999], ["Ga", 0.0051, 0.0097, 0.0025], ["Ga", 0.177, 0.339, 0.0026], ["Ga", 0.3372, 0.6692, 0.0021], ["Ga", 0.3362, 0.1672, 0.9998], ["Ga", 0.5119, 0.505, 0.0002], ["Ga", 0.6706, 0.8395, 0.0002], ["Ga", 0.5036, 0.0026, 0.0022], ["Ga", 0.6745, 0.3322, 0.9994], ["Ga", 0.8354, 0.6701, 0.9986], ["Ga", 0.8437, 0.1694, 0.9989], ["N", 0.1682, 0.6703, 0.0126], ["N", 0.3352, 0.0017, 0.0142], ["N", 0.1774, 0.1734, 0.0156], ["N", 0.345, 0.5057, 0.0144], ["N", 0.5013, 0.8359, 0.015], ["N", 0.5064, 0.3342, 0.012], ["N", 0.6727, 0.672, 0.0133], ["N", 0.8369, 0.0043, 0.0144], ["N", 0.6749, 0.1675, 0.0138], ["N", 0.8349, 0.5032, 0.0129], ["N", 0.9993, 0.8363, 0.0135], ["N", 0.0078, 0.3391, 0.0139], ["Ga", 0.1663, 0.6669, 0.0549], ["Ga", 0.3331, 1.0, 0.0555], ["Ga", 0.1685, 0.1676, 0.0563], ["Ga", 0.3352, 0.5007, 0.0558], ["Ga", 0.5004, 0.8337, 0.0559], ["Ga", 0.5008, 0.3331, 0.0547], ["Ga", 0.668, 0.6677, 0.0551], ["Ga", 0.8335, 0.001, 0.0556], ["Ga", 0.6685, 0.167, 0.0553], ["Ga", 0.8335, 0.5006, 0.0547], ["Ga", 0.9993, 0.8331, 0.0551], ["Ga", 0.0004, 0.334, 0.0552], ["N", 0.0, 0.5, 0.0689], ["N", 0.1667, 0.8333, 0.0689], ["N", 0.0, 0.0, 0.0689], ["N", 0.1667, 0.3333, 0.0689], ["N", 0.3333, 0.6667, 0.0689], ["N", 0.3333, 0.1667, 0.0689], ["N", 0.5, 0.5, 0.0689], ["N", 0.6667, 0.8333, 0.0689], ["N", 0.5, 0.0, 0.0689], ["N", 0.6667, 0.3333, 0.0689], ["N", 0.8333, 0.6667, 0.0689], ["N", 0.8333, 0.1667, 0.0689], ["Ga", 0.0, 0.5, 0.1106], ["Ga", 0.1667, 0.8333, 0.1106], ["Ga", 0.0, 0.0, 0.1106], ["Ga", 0.1667, 0.3333, 0.1106], ["Ga", 0.3333, 0.6667, 0.1106], ["Ga", 0.3333, 0.1667, 0.1106], ["Ga", 0.5, 0.5, 0.1106], ["Ga", 0.6667, 0.8333, 0.1106], ["Ga", 0.5, 0.0, 0.1106], ["Ga", 0.6667, 0.3333, 0.1106], ["Ga", 0.8333, 0.6667, 0.1106], ["Ga", 0.8333, 0.1667, 0.1106], ["N", 0.1667, 0.6667, 0.1242], ["N", 0.3333, 1.0, 0.1242], ["N", 0.1667, 0.1667, 0.1242], ["N", 0.3333, 0.5, 0.1242], ["N", 0.5, 0.8333, 0.1242], ["N", 0.5, 0.3333, 0.1242], ["N", 0.6667, 0.6667, 0.1242], ["N", 0.8333, 1.0, 0.1242], ["N", 0.6667, 0.1667, 0.1242], ["N", 0.8333, 0.5, 0.1242], ["N", 0.0, 0.8333, 0.1242], ["N", 1.0, 0.3333, 0.1242], ["Ga", 0.1667, 0.6667, 0.1659], ["Ga", 0.3333, 1.0, 0.1659], ["Ga", 0.1667, 0.1667, 0.1659], ["Ga", 0.3333, 0.5, 0.1659], ["Ga", 0.5, 0.8333, 0.1659], ["Ga", 0.5, 0.3333, 0.1659], ["Ga", 0.6667, 0.6667, 0.1659], ["Ga", 0.8333, 1.0, 0.1659], ["Ga", 0.6667, 0.1667, 0.1659], ["Ga", 0.8333, 0.5, 0.1659], ["Ga", 0.0, 0.8333, 0.1659], ["Ga", 1.0, 0.3333, 0.1659], ["N", 0.0, 0.5, 0.1795], ["N", 0.1667, 0.8333, 0.1795], ["N", 0.0, 0.0, 0.1795], ["N", 0.1667, 0.3333, 0.1795], ["N", 0.3333, 0.6667, 0.1795], ["N", 0.3333, 0.1667, 0.1795], ["N", 0.5, 0.5, 0.1795], ["N", 0.6667, 0.8333, 0.1795], ["N", 0.5, 0.0, 0.1795], ["N", 0.6667, 0.3333, 0.1795], ["N", 0.8333, 0.6667, 0.1795], ["N", 0.8333, 0.1667, 0.1795], ["Ga", 0.0, 0.5, 0.2211], ["Ga", 0.1667, 0.8333, 0.2211], ["Ga", 0.0, 0.0, 0.2211], ["Ga", 0.1667, 0.3333, 0.2211], ["Ga", 0.3333, 0.6667, 0.2211], ["Ga", 0.3333, 0.1667, 0.2211], ["Ga", 0.5, 0.5, 0.2211], ["Ga", 0.6667, 0.8333, 0.2211], ["Ga", 0.5, 0.0, 0.2211], ["Ga", 0.6667, 0.3333, 0.2211], ["Ga", 0.8333, 0.6667, 0.2211], ["Ga", 0.8333, 0.1667, 0.2211], ["N", 0.1667, 0.6667, 0.2348], ["N", 0.3333, 1.0, 0.2348], ["N", 0.1667, 0.1667, 0.2348], ["N", 0.3333, 0.5, 0.2348], ["N", 0.5, 0.8333, 0.2348], ["N", 0.5, 0.3333, 0.2348], ["N", 0.6667, 0.6667, 0.2348], ["N", 0.8333, 1.0, 0.2348], ["N", 0.6667, 0.1667, 0.2348], ["N", 0.8333, 0.5, 0.2348], ["N", 0.0, 0.8333, 0.2348], ["N", 1.0, 0.3333, 0.2348], ["H", 0.3333, 1.0, 0.2565], ["H", 0.1667, 0.1667, 0.2565], ["H", 0.3333, 0.5, 0.2565], ["H", 0.5, 0.8333, 0.2565], ["H", 0.6667, 0.6667, 0.2565], ["H", 0.6667, 0.1667, 0.2565], ["H", 0.8333, 0.5, 0.2565], ["H", 0.0, 0.8333, 0.2565], ["H", 1.0, 0.3333, 0.2565], ["Al", 0.2106, 0.6275, 0.8433], ["Al", 0.9127, 0.5662, 0.7184], ["Al", 0.4783, 0.8696, 0.8526], ["O", 0.3887, 0.2068, 0.735], ["O", 0.1462, 0.0084, 0.6885], ["O", 0.574, 0.651, 0.6829], ["O", 0.0149, 0.2388, 0.78], ["O", 0.3907, 0.9854, 0.8492], ["O", 0.8703, 0.6942, 0.7101], ["O", 0.3599, 0.6674, 0.9625], ["O", 0.8931, 0.2098, 0.9602], ["O", 0.5124, 0.5251, 0.6343], ["O", 0.6069, 0.9517, 0.7239], ["Al", 0.1529, 0.0319, 0.9456], ["Al", 0.1766, 0.7983, 0.7438], ["Al", 0.476, 0.6951, 0.8951], ["Al", 0.5006, 0.1498, 0.9455], ["O", 0.2946, 0.3234, 0.7972], ["O", 0.6179, 0.1899, 0.7411], ["O", 0.5854, 0.7833, 0.8646], ["Al", 0.0297, 0.0107, 0.8959], ["O", 0.0035, 0.1647, 0.6737], ["Al", 0.167, 0.9368, 0.7836], ["Dy", 0.9046, 0.5822, 0.8715], ["Al", 0.6717, 0.587, 0.9335], ["O", 0.5159, 0.1855, 0.9102], ["O", 0.651, 0.0293, 0.8465], ["O", 0.7052, 0.3486, 0.6373], ["Al", 0.2483, 0.1647, 0.7116], ["O", 0.1831, 0.443, 0.7397], ["O", 0.0134, 0.5208, 0.6364], ["O", 0.8144, 0.3158, 0.9074], ["O", 0.1322, 0.1531, 0.9182], ["O", 0.8742, 0.2106, 0.736], ["Al", 0.854, 0.3369, 0.9447], ["Al", 0.8664, 0.0041, 0.654], ["Al", 0.3918, 0.8427, 0.7902], ["O", 0.1881, 0.3284, 0.636], ["O", 0.4601, 0.8217, 0.915], ["O", 0.8047, 0.6396, 0.6401], ["O", 0.3829, 0.7031, 0.7111], ["Al", 0.6285, 0.0488, 0.6562], ["O", 0.0561, 0.3561, 0.919], ["O", 0.11, 0.9794, 0.8666], ["O", 0.461, 0.7518, 0.7716], ["O", 0.7947, 0.1077, 0.6365], ["Al", 0.1703, 0.661, 0.6536], ["O", 0.8253, 0.6666, 0.9575], ["O", 0.7195, 0.8347, 0.6347], ["O", 0.1036, 0.1462, 0.7312], ["O", 0.8953, 0.4775, 0.6865], ["Al", 0.8182, 0.0535, 0.8535], ["Al", 0.7078, 0.1348, 0.7187], ["O", 0.0737, 0.8762, 0.7514], ["O", 0.9475, 0.2257, 0.8599], ["O", 0.1895, 0.4913, 0.8199], ["O", 0.0122, 0.018, 0.6352], ["O", 0.0885, 0.6276, 0.7308], ["O", 0.3375, 0.1385, 0.9595], ["O", 0.311, 0.6507, 0.6368], ["O", 0.8437, 0.7474, 0.8573], ["O", 0.7848, 0.4796, 0.7451], ["Al", 0.056, 0.2645, 0.743], ["O", 0.1723, 0.8197, 0.6364], ["O", 0.7947, 0.9166, 0.6864], ["O", 0.3308, 0.6944, 0.8731], ["O", 0.3049, 0.2844, 0.6824], ["O", 0.1002, 0.914, 0.8172], ["Dy", 0.331, 0.5226, 0.7777], ["Al", 0.062, 0.2312, 0.9432], ["Al", 0.9696, 0.9049, 0.8395], ["Dy", 0.6348, 0.554, 0.7226], ["O", 0.0443, 0.0756, 0.966], ["O", 0.5369, 0.8876, 0.6735], ["Al", 0.4386, 0.0838, 0.7542], ["Dy", 0.9478, 0.326, 0.6646], ["Dy", 0.9405, 0.9109, 0.7179], ["O", 0.3473, 0.9221, 0.7335], ["O", 0.4983, 0.0211, 0.7859], ["O", 0.7114, 0.4933, 0.9085], ["Al", 0.6606, 0.3227, 0.8949], ["O", 0.9771, 0.4993, 0.9602], ["O", 0.6551, 0.8593, 0.963], ["O", 0.5224, 0.517, 0.9589], ["O", 0.1539, 0.5042, 0.6811], ["O", 0.5183, 0.0687, 0.633], ["O", 0.5612, 0.3087, 0.7873], ["Al", 0.6151, 0.818, 0.6986], ["O", 0.4696, 0.4655, 0.7562], ["O", 0.6736, 0.2885, 0.9604], ["Al", 0.7012, 0.3307, 0.766], ["Dy", 0.4977, 0.2396, 0.6632], ["O", 0.7751, 0.2643, 0.7913], ["Al", 0.6629, 0.6673, 0.6501], ["Al", 0.2362, 0.9413, 0.6663], ["O", 0.7509, 0.9835, 0.7762], ["Al", 0.7859, 0.494, 0.6609], ["O", 0.2902, 0.1274, 0.6387], ["Al", 0.7345, 0.7868, 0.8786], ["Al", 0.505, 0.8475, 0.9498], ["Al", 0.4014, 0.8756, 0.6992], ["Al", 0.9623, 0.3336, 0.8875], ["O", 0.3146, 0.0967, 0.7806], ["O", 0.373, 0.7666, 0.8235], ["O", 0.4071, 0.0378, 0.6833], ["O", 0.1179, 0.7251, 0.8488], ["O", 0.6362, 0.4437, 0.6829], ["Al", 0.6223, 0.8625, 0.755], ["O", 0.1371, 0.858, 0.9616], ["O", 0.8576, 0.9692, 0.8838], ["Dy", 0.1049, 0.2672, 0.8207], ["O", 0.4893, 0.9944, 0.9621], ["Dy", 0.1895, 0.6056, 0.9116], ["Dy", 0.59, 0.1776, 0.8236], ["Al", 0.8331, 0.1603, 0.7747], ["Al", 0.3638, 0.5117, 0.9487], ["Al", 0.1556, 0.1696, 0.6558], ["O", 0.2133, 0.3636, 0.9632], ["O", 0.7062, 0.3544, 0.8586], ["O", 0.2227, 0.7817, 0.6838], ["Al", 0.401, 0.2905, 0.7725], ["O", 0.9191, 0.0215, 0.8285], ["O", 0.6439, 0.6951, 0.9092], ["Al", 0.9921, 0.742, 0.9392], ["O", 0.0168, 0.8952, 0.9223], ["O", 0.681, 0.772, 0.7331], ["O", 0.3568, 0.5372, 0.9129], ["O", 0.7178, 0.1785, 0.683], ["O", 0.2195, 0.8034, 0.7809], ["Dy", 0.3473, 0.5039, 0.6646], ["Al", 0.2087, 0.9086, 0.8474], ["O", 0.0235, 0.6597, 0.9114], ["O", 0.0592, 0.5005, 0.8725], ["Al", 0.2061, 0.5764, 0.7151]]}, "structure_after_r2scan": {"lattice_angstrom": [[9.567, 5.524, 0.0], [-9.567, 5.524, 0.0], [0.0, 0.0, 46.976]], "sites_fractional": [["Ga", 0.0003, 0.5015, 0.5969], ["Ga", 0.1651, 0.8312, 0.5982], ["Ga", 0.0009, 0.9994, 0.596], ["Ga", 0.1681, 0.3332, 0.5967], ["Ga", 0.3312, 0.665, 0.5982], ["Ga", 0.3247, 0.1598, 0.5982], ["Ga", 0.4968, 0.4986, 0.5956], ["Ga", 0.6707, 0.8325, 0.5965], ["Ga", 0.4973, 0.0049, 0.5964], ["Ga", 0.6697, 0.3321, 0.5983], ["Ga", 0.83, 0.662, 0.5991], ["Ga", 0.8251, 0.1564, 0.5963], ["N", 0.1668, 0.667, 0.5833], ["N", 0.3278, 0.9971, 0.5833], ["N", 0.1655, 0.1662, 0.5825], ["N", 0.3317, 0.5008, 0.5827], ["N", 0.501, 0.8347, 0.5854], ["N", 0.4978, 0.3283, 0.5853], ["N", 0.6676, 0.6643, 0.583], ["N", 0.834, 0.9981, 0.5823], ["N", 0.6677, 0.1682, 0.5825], ["N", 0.8327, 0.5001, 0.5839], ["N", 0.9963, 0.8285, 0.5849], ["N", 0.9954, 0.3288, 0.5851], ["Ga", 0.1671, 0.6672, 0.5422], ["Ga", 0.332, 0.9995, 0.5421], ["Ga", 0.167, 0.1669, 0.5417], ["Ga", 0.333, 0.5005, 0.5418], ["Ga", 0.4999, 0.8333, 0.5428], ["Ga", 0.4996, 0.332, 0.5429], ["Ga", 0.6677, 0.6666, 0.5419], ["Ga", 0.8336, 1.0, 0.5414], ["Ga", 0.6672, 0.1675, 0.5416], ["Ga", 0.8331, 0.5004, 0.5424], ["Ga", 0.9993, 0.8319, 0.5427], ["Ga", 0.9993, 0.3327, 0.5426], ["N", 0.0, 0.5, 0.5284], ["N", 0.1667, 0.8333, 0.5284], ["N", 0.0, 0.0, 0.5284], ["N", 0.1667, 0.3333, 0.5284], ["N", 0.3333, 0.6667, 0.5284], ["N", 0.3333, 0.1667, 0.5284], ["N", 0.5, 0.5, 0.5284], ["N", 0.6667, 0.8333, 0.5284], ["N", 0.5, 0.0, 0.5284], ["N", 0.6667, 0.3333, 0.5284], ["N", 0.8333, 0.6667, 0.5284], ["N", 0.8333, 0.1667, 0.5284], ["Ga", 0.0, 0.5, 0.4867], ["Ga", 0.1667, 0.8333, 0.4867], ["Ga", 0.0, 0.0, 0.4867], ["Ga", 0.1667, 0.3333, 0.4867], ["Ga", 0.3333, 0.6667, 0.4867], ["Ga", 0.3333, 0.1667, 0.4867], ["Ga", 0.5, 0.5, 0.4867], ["Ga", 0.6667, 0.8333, 0.4867], ["Ga", 0.5, 0.0, 0.4867], ["Ga", 0.6667, 0.3333, 0.4867], ["Ga", 0.8333, 0.6667, 0.4867], ["Ga", 0.8333, 0.1667, 0.4867], ["N", 0.1667, 0.6667, 0.4731], ["N", 0.3333, 1.0, 0.4731], ["N", 0.1667, 0.1667, 0.4731], ["N", 0.3333, 0.5, 0.4731], ["N", 0.5, 0.8333, 0.4731], ["N", 0.5, 0.3333, 0.4731], ["N", 0.6667, 0.6667, 0.4731], ["N", 0.8333, 1.0, 0.4731], ["N", 0.6667, 0.1667, 0.4731], ["N", 0.8333, 0.5, 0.4731], ["N", 0.0, 0.8333, 0.4731], ["N", 1.0, 0.3333, 0.4731], ["Ga", 0.1667, 0.6667, 0.4314], ["Ga", 0.3333, 1.0, 0.4314], ["Ga", 0.1667, 0.1667, 0.4314], ["Ga", 0.3333, 0.5, 0.4314], ["Ga", 0.5, 0.8333, 0.4314], ["Ga", 0.5, 0.3333, 0.4314], ["Ga", 0.6667, 0.6667, 0.4314], ["Ga", 0.8333, 1.0, 0.4314], ["Ga", 0.6667, 0.1667, 0.4314], ["Ga", 0.8333, 0.5, 0.4314], ["Ga", 0.0, 0.8333, 0.4314], ["Ga", 1.0, 0.3333, 0.4314], ["N", 0.0, 0.5, 0.4178], ["N", 0.1667, 0.8333, 0.4178], ["N", 0.0, 0.0, 0.4178], ["N", 0.1667, 0.3333, 0.4178], ["N", 0.3333, 0.6667, 0.4178], ["N", 0.3333, 0.1667, 0.4178], ["N", 0.5, 0.5, 0.4178], ["N", 0.6667, 0.8333, 0.4178], ["N", 0.5, 0.0, 0.4178], ["N", 0.6667, 0.3333, 0.4178], ["N", 0.8333, 0.6667, 0.4178], ["N", 0.8333, 0.1667, 0.4178], ["Ga", 0.0, 0.5, 0.3761], ["Ga", 0.1667, 0.8333, 0.3761], ["Ga", 0.0, 0.0, 0.3761], ["Ga", 0.1667, 0.3333, 0.3761], ["Ga", 0.3333, 0.6667, 0.3761], ["Ga", 0.3333, 0.1667, 0.3761], ["Ga", 0.5, 0.5, 0.3761], ["Ga", 0.6667, 0.8333, 0.3761], ["Ga", 0.5, 0.0, 0.3761], ["Ga", 0.6667, 0.3333, 0.3761], ["Ga", 0.8333, 0.6667, 0.3761], ["Ga", 0.8333, 0.1667, 0.3761], ["N", 0.1667, 0.6667, 0.3625], ["N", 0.3333, 1.0, 0.3625], ["N", 0.1667, 0.1667, 0.3625], ["N", 0.3333, 0.5, 0.3625], ["N", 0.5, 0.8333, 0.3625], ["N", 0.5, 0.3333, 0.3625], ["N", 0.6667, 0.6667, 0.3625], ["N", 0.8333, 1.0, 0.3625], ["N", 0.6667, 0.1667, 0.3625], ["N", 0.8333, 0.5, 0.3625], ["N", 0.0, 0.8333, 0.3625], ["N", 1.0, 0.3333, 0.3625], ["H", 0.3333, 1.0, 0.3408], ["H", 0.1667, 0.1667, 0.3408], ["H", 0.3333, 0.5, 0.3408], ["H", 0.5, 0.8333, 0.3408], ["H", 0.6667, 0.6667, 0.3408], ["H", 0.6667, 0.1667, 0.3408], ["H", 0.8333, 0.5, 0.3408], ["H", 0.0, 0.8333, 0.3408], ["H", 1.0, 0.3333, 0.3408], ["Ga", 0.9991, 0.5, 0.9981], ["Ga", 0.1643, 0.8369, 0.9993], ["Ga", 0.0017, 0.0076, 0.0022], ["Ga", 0.1729, 0.3367, 0.0021], ["Ga", 0.3347, 0.6683, 0.0018], ["Ga", 0.3321, 0.1647, 0.9995], ["Ga", 0.5078, 0.5029, 0.9998], ["Ga", 0.6675, 0.8377, 0.9998], ["Ga", 0.5004, 0.0004, 0.0019], ["Ga", 0.6701, 0.3298, 0.9992], ["Ga", 0.8311, 0.6678, 0.9983], ["Ga", 0.8398, 0.1674, 0.9989], ["N", 0.165, 0.6684, 0.0122], ["N", 0.332, 0.9997, 0.014], ["N", 0.1744, 0.1718, 0.0153], ["N", 0.3412, 0.5037, 0.0141], ["N", 0.4989, 0.8346, 0.015], ["N", 0.5026, 0.3322, 0.0119], ["N", 0.669, 0.6699, 0.0132], ["N", 0.8339, 0.0025, 0.0143], ["N", 0.6716, 0.1656, 0.0137], ["N", 0.8318, 0.5012, 0.0126], ["N", 0.9961, 0.8344, 0.0133], ["N", 0.0046, 0.3371, 0.0137], ["Ga", 0.1658, 0.6667, 0.0546], ["Ga", 0.3327, 0.9997, 0.0553], ["Ga", 0.1683, 0.1675, 0.0561], ["Ga", 0.3347, 0.5005, 0.0556], ["Ga", 0.5002, 0.8337, 0.0558], ["Ga", 0.5002, 0.3329, 0.0546], ["Ga", 0.6676, 0.6675, 0.0549], ["Ga", 0.833, 0.0007, 0.0554], ["Ga", 0.668, 0.1667, 0.0552], ["Ga", 0.8332, 0.5004, 0.0545], ["Ga", 0.9989, 0.8329, 0.055], ["Ga", 0.0001, 0.3339, 0.0551], ["N", 0.0, 0.5, 0.0689], ["N", 0.1667, 0.8333, 0.0689], ["N", 0.0, 0.0, 0.0689], ["N", 0.1667, 0.3333, 0.0689], ["N", 0.3333, 0.6667, 0.0689], ["N", 0.3333, 0.1667, 0.0689], ["N", 0.5, 0.5, 0.0689], ["N", 0.6667, 0.8333, 0.0689], ["N", 0.5, 0.0, 0.0689], ["N", 0.6667, 0.3333, 0.0689], ["N", 0.8333, 0.6667, 0.0689], ["N", 0.8333, 0.1667, 0.0689], ["Ga", 0.0, 0.5, 0.1106], ["Ga", 0.1667, 0.8333, 0.1106], ["Ga", 0.0, 0.0, 0.1106], ["Ga", 0.1667, 0.3333, 0.1106], ["Ga", 0.3333, 0.6667, 0.1106], ["Ga", 0.3333, 0.1667, 0.1106], ["Ga", 0.5, 0.5, 0.1106], ["Ga", 0.6667, 0.8333, 0.1106], ["Ga", 0.5, 0.0, 0.1106], ["Ga", 0.6667, 0.3333, 0.1106], ["Ga", 0.8333, 0.6667, 0.1106], ["Ga", 0.8333, 0.1667, 0.1106], ["N", 0.1667, 0.6667, 0.1242], ["N", 0.3333, 1.0, 0.1242], ["N", 0.1667, 0.1667, 0.1242], ["N", 0.3333, 0.5, 0.1242], ["N", 0.5, 0.8333, 0.1242], ["N", 0.5, 0.3333, 0.1242], ["N", 0.6667, 0.6667, 0.1242], ["N", 0.8333, 1.0, 0.1242], ["N", 0.6667, 0.1667, 0.1242], ["N", 0.8333, 0.5, 0.1242], ["N", 0.0, 0.8333, 0.1242], ["N", 1.0, 0.3333, 0.1242], ["Ga", 0.1667, 0.6667, 0.1659], ["Ga", 0.3333, 1.0, 0.1659], ["Ga", 0.1667, 0.1667, 0.1659], ["Ga", 0.3333, 0.5, 0.1659], ["Ga", 0.5, 0.8333, 0.1659], ["Ga", 0.5, 0.3333, 0.1659], ["Ga", 0.6667, 0.6667, 0.1659], ["Ga", 0.8333, 1.0, 0.1659], ["Ga", 0.6667, 0.1667, 0.1659], ["Ga", 0.8333, 0.5, 0.1659], ["Ga", 0.0, 0.8333, 0.1659], ["Ga", 1.0, 0.3333, 0.1659], ["N", 0.0, 0.5, 0.1795], ["N", 0.1667, 0.8333, 0.1795], ["N", 0.0, 0.0, 0.1795], ["N", 0.1667, 0.3333, 0.1795], ["N", 0.3333, 0.6667, 0.1795], ["N", 0.3333, 0.1667, 0.1795], ["N", 0.5, 0.5, 0.1795], ["N", 0.6667, 0.8333, 0.1795], ["N", 0.5, 0.0, 0.1795], ["N", 0.6667, 0.3333, 0.1795], ["N", 0.8333, 0.6667, 0.1795], ["N", 0.8333, 0.1667, 0.1795], ["Ga", 0.0, 0.5, 0.2211], ["Ga", 0.1667, 0.8333, 0.2211], ["Ga", 0.0, 0.0, 0.2211], ["Ga", 0.1667, 0.3333, 0.2211], ["Ga", 0.3333, 0.6667, 0.2211], ["Ga", 0.3333, 0.1667, 0.2211], ["Ga", 0.5, 0.5, 0.2211], ["Ga", 0.6667, 0.8333, 0.2211], ["Ga", 0.5, 0.0, 0.2211], ["Ga", 0.6667, 0.3333, 0.2211], ["Ga", 0.8333, 0.6667, 0.2211], ["Ga", 0.8333, 0.1667, 0.2211], ["N", 0.1667, 0.6667, 0.2348], ["N", 0.3333, 1.0, 0.2348], ["N", 0.1667, 0.1667, 0.2348], ["N", 0.3333, 0.5, 0.2348], ["N", 0.5, 0.8333, 0.2348], ["N", 0.5, 0.3333, 0.2348], ["N", 0.6667, 0.6667, 0.2348], ["N", 0.8333, 1.0, 0.2348], ["N", 0.6667, 0.1667, 0.2348], ["N", 0.8333, 0.5, 0.2348], ["N", 0.0, 0.8333, 0.2348], ["N", 1.0, 0.3333, 0.2348], ["H", 0.3333, 1.0, 0.2565], ["H", 0.1667, 0.1667, 0.2565], ["H", 0.3333, 0.5, 0.2565], ["H", 0.5, 0.8333, 0.2565], ["H", 0.6667, 0.6667, 0.2565], ["H", 0.6667, 0.1667, 0.2565], ["H", 0.8333, 0.5, 0.2565], ["H", 0.0, 0.8333, 0.2565], ["H", 1.0, 0.3333, 0.2565], ["Al", 0.1949, 0.6187, 0.8434], ["Al", 0.8961, 0.557, 0.7189], ["Al", 0.4603, 0.8613, 0.853], ["O", 0.3702, 0.1956, 0.735], ["O", 0.1316, 0.9937, 0.6901], ["O", 0.5691, 0.6492, 0.683], ["O", 0.9975, 0.2321, 0.7804], ["O", 0.3714, 0.9748, 0.849], ["O", 0.8537, 0.6842, 0.7098], ["O", 0.3565, 0.6669, 0.9622], ["O", 0.8838, 0.2042, 0.9601], ["O", 0.5043, 0.5312, 0.6338], ["O", 0.5881, 0.9414, 0.7235], ["Al", 0.1438, 0.0272, 0.9449], ["Al", 0.1606, 0.7865, 0.7446], ["Al", 0.4602, 0.689, 0.8951], ["Al", 0.4913, 0.1439, 0.9454], ["O", 0.2757, 0.3127, 0.797], ["O", 0.599, 0.1798, 0.7413], ["O", 0.5674, 0.7714, 0.8641], ["Al", 0.0133, 0.003, 0.8957], ["O", 0.998, 0.1665, 0.6728], ["Al", 0.1493, 0.9247, 0.7841], ["Dy", 0.8871, 0.5724, 0.8707], ["Al", 0.6612, 0.5816, 0.9333], ["O", 0.5023, 0.178, 0.9102], ["O", 0.6321, 0.0192, 0.8461], ["O", 0.6946, 0.3435, 0.6376], ["Al", 0.2301, 0.1554, 0.7118], ["O", 0.166, 0.4333, 0.7395], ["O", 0.0052, 0.5139, 0.636], ["O", 0.7985, 0.3062, 0.9077], ["O", 0.12, 0.1469, 0.9175], ["O", 0.8565, 0.203, 0.7362], ["Al", 0.8426, 0.3296, 0.9446], ["Al", 0.8636, 0.0048, 0.6543], ["Al", 0.3766, 0.8331, 0.7907], ["O", 0.186, 0.3331, 0.6353], ["O", 0.4635, 0.8266, 0.914], ["O", 0.7935, 0.6327, 0.6402], ["O", 0.3678, 0.6883, 0.7107], ["Al", 0.6184, 0.0396, 0.6563], ["O", 0.041, 0.3449, 0.918], ["O", 0.0917, 0.9707, 0.8663], ["O", 0.4436, 0.7426, 0.7712], ["O", 0.7868, 0.1043, 0.6365], ["Al", 0.1597, 0.6497, 0.654], ["O", 0.816, 0.661, 0.9572], ["O", 0.7186, 0.8352, 0.6346], ["O", 0.0847, 0.1368, 0.7313], ["O", 0.8801, 0.4703, 0.6867], ["Al", 0.7988, 0.0422, 0.8531], ["Al", 0.6903, 0.1265, 0.7191], ["O", 0.056, 0.8626, 0.752], ["O", 0.9278, 0.2142, 0.8596], ["O", 0.1726, 0.4817, 0.8201], ["O", 0.0095, 0.0203, 0.6348], ["O", 0.0715, 0.6168, 0.7311], ["O", 0.3287, 0.1331, 0.9593], ["O", 0.3024, 0.6451, 0.6369], ["O", 0.8259, 0.737, 0.8569], ["O", 0.7656, 0.4694, 0.745], ["Al", 0.0382, 0.2557, 0.7433], ["O", 0.1639, 0.8144, 0.6374], ["O", 0.7892, 0.9176, 0.6866], ["O", 0.3116, 0.6863, 0.874], ["O", 0.2897, 0.2763, 0.6827], ["O", 0.0796, 0.9008, 0.8173], ["Dy", 0.3123, 0.5124, 0.7777], ["Al", 0.0524, 0.2258, 0.9429], ["Al", 0.9509, 0.8958, 0.8395], ["Dy", 0.6185, 0.5455, 0.7229], ["O", 0.0382, 0.0727, 0.9657], ["O", 0.526, 0.8776, 0.6733], ["Al", 0.4194, 0.0727, 0.7545], ["Dy", 0.9324, 0.3205, 0.6646], ["Dy", 0.9254, 0.9004, 0.7192], ["O", 0.3303, 0.9098, 0.7337], ["O", 0.4804, 0.0114, 0.7861], ["O", 0.6979, 0.4859, 0.9085], ["Al", 0.6464, 0.3157, 0.895], ["O", 0.971, 0.4925, 0.9595], ["O", 0.6506, 0.8545, 0.9626], ["O", 0.5129, 0.5119, 0.9587], ["O", 0.1402, 0.4953, 0.6807], ["O", 0.5112, 0.0636, 0.6331], ["O", 0.5416, 0.2986, 0.7873], ["Al", 0.6101, 0.8155, 0.6983], ["O", 0.4498, 0.4553, 0.7559], ["O", 0.6644, 0.2836, 0.9602], ["Al", 0.6818, 0.3212, 0.7662], ["Dy", 0.4848, 0.2261, 0.6637], ["O", 0.7559, 0.256, 0.7915], ["Al", 0.6562, 0.6673, 0.6501], ["Al", 0.2174, 0.9207, 0.6694], ["O", 0.733, 0.9767, 0.7758], ["Al", 0.7684, 0.4865, 0.6618], ["O", 0.29, 0.1413, 0.6373], ["Al", 0.7167, 0.7757, 0.8783], ["Al", 0.5018, 0.8453, 0.949], ["Al", 0.3913, 0.8638, 0.7002], ["Al", 0.9423, 0.3215, 0.887], ["O", 0.2949, 0.0852, 0.7806], ["O", 0.3576, 0.7558, 0.8239], ["O", 0.3917, 0.0219, 0.6832], ["O", 0.0996, 0.7138, 0.8484], ["O", 0.6174, 0.4337, 0.6831], ["Al", 0.605, 0.8532, 0.755], ["O", 0.1284, 0.8527, 0.9611], ["O", 0.8404, 0.9587, 0.8835], ["Dy", 0.0893, 0.2591, 0.8211], ["O", 0.4839, 0.9906, 0.9618], ["Dy", 0.165, 0.5867, 0.9114], ["Dy", 0.5692, 0.1675, 0.8237], ["Al", 0.8156, 0.1533, 0.7752], ["Al", 0.3553, 0.5095, 0.9486], ["Al", 0.152, 0.1761, 0.6545], ["O", 0.2033, 0.3614, 0.9626], ["O", 0.6915, 0.3464, 0.8586], ["O", 0.2079, 0.7648, 0.685], ["Al", 0.3814, 0.2799, 0.7724], ["O", 0.8996, 0.0112, 0.8281], ["O", 0.6291, 0.6855, 0.9091], ["Al", 0.9821, 0.7373, 0.9387], ["O", 0.0062, 0.89, 0.9221], ["O", 0.6698, 0.7675, 0.7329], ["O", 0.3427, 0.5317, 0.913], ["O", 0.7022, 0.1697, 0.6831], ["O", 0.204, 0.7931, 0.7815], ["Dy", 0.3408, 0.5022, 0.6657], ["Al", 0.1889, 0.8973, 0.8476], ["O", 0.0073, 0.652, 0.9107], ["O", 0.0397, 0.4888, 0.8723], ["Al", 0.1895, 0.567, 0.7149]]}, "definitions": "The barrier for holes is the channel's valence edge less the insulator's, and that for electrons is the insulator's conduction edge less the channel's. By our own rule, the glass's valence edge passes over one filled level for every 20 anions, which in oxides usually puts it 0.2 to 0.7 eV under the highest, and with nitrogen can put it further. Its conduction edge passes over up to as many empty levels that are spread over fewer than ten atoms.", "run_times": ["r²SCAN and HSE06 on the channel's crystal in our DFT code (4 atoms): 11 s on 16 vCPUs (Intel Xeon).", "melt, quench and vibrations of the glass with PET-MAD, 6 runs (115 atoms): 1,027 to 2,901 s each on 4 vCPUs (AMD EPYC, Intel Xeon).", "r²SCAN relaxation of the glass in our DFT code, 6 runs (115 atoms): 144 to 357 s each on 16 vCPUs (AMD EPYC, Intel Xeon).", "levels of the glass in our DFT code, once with HSE06 and twice with dielectric-dependent PBE0, 6 runs (115 atoms): 161 to 325 s each on 16 vCPUs (AMD EPYC, Intel Xeon).", "melt and quench of the insulator on the channel with PET-MAD, 10 runs (302 atoms): 867 to 1,705 s each on 16 vCPUs (AMD EPYC, Intel Xeon).", "r²SCAN relaxation of the stack in our DFT code, 10 runs (392 atoms): 361 to 684 s each on 16 vCPUs (AMD EPYC, Intel Xeon)."]}